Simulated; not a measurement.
{"formula": "MgHf5Pd6", "space_group": "Immm", "property": "optical response and colour of a metal", "method": {"name": "r²SCAN", "program": "dft", "known_error": "In our tests on 21 metals, its reflectance near 633 nm missed the measured one by 4 percentage points in the median, but by 19 to 28 in copper, TiN and AuAl₂, and in an earlier test by 38 in VN."}, "notes": ["The spectrum is that of independent particles, without local fields or spin–orbit coupling. The free electrons' damping isn't calculated, but taken as 0.1 eV. The transitions between bands are smeared by 0.1 eV, and their lifetimes, which would smooth peaks and dips, are left out.", "A reflectance is a flat surface's at normal incidence, and the colour is that of its mirror reflection in daylight. They and ε are means over polarisations. The film is free-standing and has that mean ε, and the sunlight is AM1.5G. The sphere is far smaller than the wavelength, and a value for a range is a mean over photon energy. The dip is the lowest clear local minimum from 390 to 750 nm, and its place is only rough.", "The lowest plasmon is taken as the first energy at which ε₁ rises through zero with an ε₂ under 2, or under 5 if that zero is sharp. The strongest peak of energy loss can lie far higher. Over 8 eV ε₁ often grazes zero, so the plasmon can be many eV wide, and another zero could have counted. Its energy hasn't been tested against measurement."], "structure": {"cell": {"a": 4.646, "b": 6.626, "c": 14.093}, "sites": [["Mg", "2a", 0, 0, 0], ["Hf", "2d", 0.5, 0, 0.5], ["Hf", "4i", 0, 0, 0.3331], ["Hf", "4j", 0.5, 0, 0.1579], ["Pd", "4h", 0, 0.2308, 0.5], ["Pd", "8l", 0, 0.263, 0.1794]], "relaxed_in": "r²SCAN", "starting_structure": "a calculated one from the Alexandria database"}, "values": {"unscreened_plasma_energy_of_free_electrons_eV": 3.72, "least_unscreened_plasma_energy_over_polarisations_eV": 2.78, "polarisation_of_plasmon_and_onset": "along b", "lowest_plasmon_eV": 12.35, "interband_onset_eV": null, "reflectance_percent": {"450 nm": 32, "550 nm": 43, "633 nm": 54, "650 nm": 56}, "permittivity_at_633_nm": {"ε1": -4.5, "ε2": 8.9}, "dip_in_reflectance": {"wavelength_nm": 390, "reflectance_percent": 28}, "interband_ε2": {"0.5 eV": 107, "0.75 eV": 54, "1 eV": 33, "1.25 eV": 20, "1.5 eV": 14, "2 eV": 8.6, "3 eV": 6.4, "5 eV": 13}, "plasmonic_quality_−ε1/ε2_at_633_nm": 0.51, "colour_CIELAB": {"L*": 72, "a*": 5, "b*": 15, "C*": 16}, "sunlight_absorbed_by_an_opaque_piece_percent": 40, "daylight_through_a_10_nm_film_percent": 47, "width_of_hyperbolic_range_eV": 0.0, "absorption_of_a_small_sphere_in_water_um2_per_um3": {"400 to 700 nm": 26, "700 to 1350 nm": 6.1}, "mean_interband_ε2_from_800_to_2500_nm": 40}, "ground_state": {"method": "r²SCAN", "program": "dft", "energy_above_hull_meV_per_atom": 59, "magnetic_order": "none"}, "notes_on_the_results": {"notes": ["The free electrons' plasma energy is 3.72 eV (3.8 along a, 4.4 along b and 2.8 along c). The plasmon is given for light polarised along b, where the crystal conducts best. That polarisation's ε₁ first rises through zero at 2.47 eV, but with an ε₂ of 7.6 that is too damped to count as a plasmon. The lowest zero that is sharp, or has little loss, is the plasmon at 12.35 eV.", "Up to 8 eV, the mean ε₂ of the transitions between bands has a local peak of 14 at 4.8 eV. For light polarised along b, the ε₂ of the transitions between bands is already over 1 at 0.3 eV, the lowest energy that is looked at, so no onset is given. A clear window, in which it stays under 1 just above the plasmon, is looked for only where the plasmon lies under 5 eV.", "At 633 nm, depending on the polarisation, it reflects 53% along a, 51% along b and 57% along c, a contrast of 6 points.", "Between 0.5 and 5 eV, a small sphere of it in water absorbs with its most prominent peak at 2.36 eV, where its cross-section for each volume is 31 μm² per μm³ and ε is −1.3 + 6.8i for the polarisation that absorbs most. By 5 eV that cross-section has risen further, to 38. The sphere's plasmon needs ε₁ near −3.5 and a small ε₂.", "From 5.44 eV to 5.64 eV, ε₁ is negative for one polarisation and positive for another, and that is the widest of several such stretches. But to count as hyperbolic it has to be larger in size than ε₂ in both, and no such range is 0.05 eV wide. Within that stretch it comes nearest at 5.52 eV, where ε is −0.33 + 9.7i along a, −0.18 + 9.8i along b and 0.07 + 10i along c."]}, "run_times": {"this_property": ["r²SCAN single point with independent-particle optics (12 atoms, 320 k-points, 160-point k-mesh for the optics, 245 bands, k·p interpolation between the k-points): 5.4 min on 4 vCPUs (Intel Xeon)."]}}